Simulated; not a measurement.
{"formula": "Ca2AgWO6", "space_group": "P2_1/c", "property": "magnetic ordering temperature, exchange couplings and magnons", "method": {"name": "r²SCAN fit to collinear orders' energies, with a classical Monte Carlo", "program": "The DFT code and UppASD 6.0.2", "known_error": "Our tests had too few crystals with such spins to give its error."}, "notes": ["The couplings are from the energies of collinear orders, with the relaxed crystal held. 18 runs were made, in cells of up to 40 atoms. The k-meshes have 36 to 72 points.", "The magnons are from linear spin-wave theory without anisotropy.", "The Curie–Weiss temperature is much rougher than an ordering temperature, and can have the wrong sign where couplings compete.", "A coupling's neighbours are the number of such pairs that an atom of its first site has, on average.", "With the same couplings, quantum spins S would have mean-field and Curie–Weiss temperatures (S + 1)/S times as large as these classical ones.", "The values leave out spin–orbit coupling.", "The remaining notes are on the crystal's structure and ground state.", "r²SCAN can choose the wrong magnetic order, or give one to a crystal that really has none."], "caution": "The crystal's structure or ground state is in some doubt; see the notes after the results.", "values": {"neel_temperature_K": 41, "mean_field_temperature_K": 52, "curie_weiss_temperature_K": -38, "model_keeps_the_order": true, "magnon_bandwidth_meV": 31, "fastest_magnon_speed_km_per_s": 21, "slowest_magnon_speed_km_per_s": 11, "mean_spins_with_what_they_induce_μB": {"Ag": 1.0}, "chief_couplings": [{"pair": "Ag–Ag", "distance_Å": 5.53, "neighbours": 4, "spins": "opposed", "J_meV": -0.72}, {"pair": "Ag–Ag", "distance_Å": 5.57, "neighbours": 2, "spins": "opposed", "J_meV": -0.43}, {"pair": "Ag–Ag", "distance_Å": 5.6, "neighbours": 4, "spins": "parallel", "J_meV": 0.44}, {"pair": "Ag–Ag", "distance_Å": 7.6, "neighbours": 2, "spins": "opposed", "J_meV": -3.06}, {"pair": "Ag–Ag", "distance_Å": 8.13, "neighbours": 2, "spins": "opposed", "J_meV": -0.93}]}, "structure": {"cell": {"a": 5.573, "b": 5.919, "c": 9.352, "beta": 125.61}, "sites": [["Ag", "2a", 0, 0, 0], ["Ca", "4e", 0.2324, 0.0663, 0.7465], ["W", "2d", 0.5, 0, 0.5], ["O", "4e", 0.1633, 0.1629, 0.4503], ["O", "4e", 0.2802, 0.7258, 0.4327], ["O", "4e", 0.3761, 0.0532, 0.2604]], "relaxed_in": "r²SCAN", "starting_structure": "a calculated one from the Materials Project"}, "ground_state": {"method": "r²SCAN", "program": "dft", "energy_above_hull_meV_per_atom": 77, "magnetic_order": "antiferromagnetic"}, "notes_on_the_results": {"notes": ["They are fitted to E = −Σ J e·e over pairs of unit vectors, so a positive J favours parallel spins. There are 7 couplings, out to 9.4 Å, which take in those of longer bonds. Of the couplings, 2 are too small to tell from none, and taken as none. The fit has no separate term for one bond within that reach, at 8.13 Å, so its coupling is either missing or taken in by others. The fit misses the energies by 0.33 meV per spin, where those energies span 12 meV per spin. So large a misfit could hide weak couplings that matter, so the results are rough. Divalent silver is like divalent copper, for which KCuF₃ came out over four times too warm, and it has hardly been tested here.", "All of one atom's couplings add up to: Ag +13.5 meV. In such a sum each counts as positive where it favours this order. In the model, parallel spins lie 12 meV per spin above this order, with the structure held.", "In the model this order is stable against every small turn, so no spiral, canting or other order lies lower.", "The remaining notes are on the crystal's structure and ground state.", "Learned potentials relaxed some other structures of this formula and put them higher, and DFT didn't calculate them, so one may still be lower.", "Without a U, the gap in r²SCAN of a compound with moments on an open d shell can be several times too narrow."]}, "run_times": {"this_property": ["r²SCAN single point, 18 runs (spin-polarised): from 10 s (20 atoms, 72 k-points) to 35 s (40 atoms, 36 k-points) on 16 vCPUs (AMD EPYC), summing to 6.8 min.", "UppASD, classical Heisenberg Monte Carlo temperature scan with the model's ground state and spin waves (4 spins and 28 couplings per cell, supercells of some thousands of spins): 26 s on 16 vCPUs (Intel Xeon).", "Together these used 1.9 vCPU-hours."]}}